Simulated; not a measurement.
{"formula": "LaGaTeO6", "space_group": "P-31c", "property": "electric field gradients and quadrupole couplings", "method": {"name": "r²SCAN", "program": "dft", "known_error": "In our tests on 74 crystals, 83 quadrupole couplings of various elements lay typically 10% from the measured ones, and within 25% four times in five, though small ones can be far off."}, "notes": ["The gradients are for atoms at rest. Vzz is the tensor's principal value of largest size. A coupling is the size of eQVzz/h, for the isotope's tabulated quadrupole moment Q (Stone, IAEA, INDC(NDS)-0833, 2021).", "Spin–orbit coupling is left out, which can move the gradients at and beside Te. In our tests it moved some heavy elements' by next to nothing, and Bi's in Bi₂Se₃ by over half.", "The remaining notes are on the crystal's structure and ground state.", "The gap in r²SCAN is typically 20 to 30% too narrow, by our tests."], "values": {"sites": {"La": {"Vzz_1e21_V_per_m2": -11.1, "asymmetry": 0.0, "isotope": "139La", "quadrupole_coupling_size_MHz": 55.5, "highest_NQR_line_MHz": 11.9}, "Ga": {"Vzz_1e21_V_per_m2": 1.52, "asymmetry": 0.0, "Vzz_axis": "along c", "isotope": "69Ga", "quadrupole_coupling_size_MHz": 6.3, "highest_NQR_line_MHz": 3.15}, "Te": {"Vzz_1e21_V_per_m2": 1.82, "asymmetry": 0.0}, "O": {"Vzz_1e21_V_per_m2": 9.71, "asymmetry": 0.6, "isotope": "17O", "quadrupole_coupling_size_MHz": 6.01, "highest_NQR_line_MHz": 1.7}}}, "structure": {"cell": {"a": 5.154, "c": 10.475}, "sites": [["La", "2b", 0, 0, 0], ["Ga", "2c", "1/3", "2/3", 0.25], ["Te", "2d", "2/3", "1/3", 0.25], ["O", "12i", 0.0083, 0.3773, 0.646]], "relaxed_in": "r²SCAN", "starting_structure": "a calculated one from the Alexandria database"}, "ground_state": {"method": "r²SCAN", "program": "dft", "energy_above_hull_meV_per_atom": 0, "magnetic_order": "none"}, "notes_on_the_results": {"notes": ["By Löwdin's projections, Ga's p orbital along the axis of Vzz holds 0.43 electrons, and the two across it 0.44 each on average. These counts move charge from anions to cations, so they compare only between sites with like neighbours, and to about 0.03 electron. In our tests an imbalance of under 0.2 electron followed the gradient poorly."]}, "run_times": {"this_property": ["r²SCAN single point with electric field gradients (18 atoms, 196 k-points): 13 s on 4 vCPUs (AMD EPYC).", "r²SCAN single point (18 atoms, 196 k-points): 17 s on 4 vCPUs (AMD EPYC).", "Together these used 2.0 vCPU-minutes."]}}